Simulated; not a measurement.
{"formula": "ZnSc2O4", "space_group": "Fd-3m", "property": "point defect", "of": {"defect": "interstitial O"}, "method": {"name": "r²SCAN supercell at one k-point, searched from several starting structures in PBEsol, corrected for its size, and set against HSE06's band edges", "program": "VASP 6.6.1, with our DFT code for the band edges and the permittivity, and pydefect 0.10.1 for the correction", "known_error": "This sort of defect wasn't checked systematically, but donors' levels deeper than 0.1 eV were 0.4 eV from measured ones on average, and anion vacancies' 0.6 eV; formation energies were 0.5 eV off for Schottky and Frenkel pairs, nearly all in halides, and a like calculation of neutral oxygen vacancies was 0.8 eV off."}, "notes": ["The remaining notes are on the crystal's structure and ground state.", "The gap in r²SCAN is typically 20 to 30% too narrow, by our tests."], "caution": "Some of these results are doubtful; see the notes after them.", "values": {"host_band_gap_eV": 4.88, "stable_charges": [1, 0, -2], "further_charges_may_be_stable": true, "transition_levels": [{"charges": "+1/0", "above_valence_band_eV": 1.12, "below_conduction_band_eV": 3.76}, {"charges": "0/-2", "above_valence_band_eV": 3.09, "below_conduction_band_eV": 1.79}], "formation_energy_with_fermi_level_at_valence_band_top_eV": {"+1": 1.83, "0": 2.95, "-1": 6.22, "-2": 9.13}, "formation_energy_with_fermi_level_in_mid_gap_eV": 2.95, "growth_for_these_energies": {"favours_the_defect": "most", "chemical_potentials_from_elements_at_0_K_eV": {"O": -1.1}, "in_equilibrium_with": ["the phases into which the crystal would decompose, in its place", "O₂ gas at 1000 K and 1 bar"]}, "opposite_growth": {"chemical_potentials_from_elements_at_0_K_eV": {"O": -3.27}, "in_equilibrium_with": ["the phases into which the crystal would decompose, in its place", "elemental Zn", "solid ZnO from the Materials Project"], "adds_to_formation_energy_eV": 2.17}, "unpaired_electrons": {"+1": 1, "0": 0, "-2": 0}, "capture_of_a_carrier": {"charge_before": -2, "captures": "hole", "zero_phonon_line_eV": 2.91, "relaxation_energy_eV": 1.08, "mean_phonon_energy_meV": 58, "huang_rhys_factor": 18.5, "classical_barrier_to_nonradiative_capture_eV": 0.78, "emission_peak_if_radiative_eV": 1.83, "emission_width_at_300_K_eV": 0.66}}, "structure": {"origin_choice": 2, "cell": {"a": 8.727}, "sites": [["Zn", "8a", 0.125, 0.125, 0.125], ["Sc", "16d", 0.5, 0.5, 0.5], ["O", "32e", 0.2587, 0.2587, 0.2587]], "relaxed_in": "r²SCAN", "starting_structure": "a calculated one from the Open Quantum Materials Database"}, "ground_state": {"method": "r²SCAN", "program": "our DFT code", "energy_above_hull_meV_per_atom": 41, "magnetic_order": "none"}, "notes_on_the_results": {"notes": ["Charges from +2 to −2 were calculated, in a supercell of 84 atoms whose images lie 10.7 Å apart. There, at one mean-value k-point, away from Γ, VASP relaxed 18 defect structures with PBEsol, and then, with r²SCAN, the best at each charge that the defect held. A relaxation stops, often at its first step in the second functional, once it is predicted to gain under 4 meV more in the first or 8 meV in the second, and that gain is counted. One that runs out of steps may have up to 50 meV left. The size correction (after Kumagai and Oba) uses a static permittivity of 15.5.", "Aligned by the mean electrostatic potential, HSE06's valence-band top lies 0.75 eV below r²SCAN's, and its conduction-band bottom 0.47 eV above r²SCAN's, whose gap is 3.66 eV with the supercell's settings. Unless it is said below, a deep level stays put while those edges move, so its depth changes by that edge's shift.", "The level (0/−2) takes more than one electron at once (negative U), and there the charge −1 lies 0.18 eV higher. It isn't clear whether one of its orbitals shifts with a band edge from r²SCAN to HSE06, which leaves its level (+2/+1) unsettled.", "At a charge of −2, it has 2 Zn at 1.91 to 2.04 Å, 2 Sc at 2.08 Å and 3 O at 2.19 to 2.33 Å. At a charge of 0, it has 1 O at 1.51 Å, and one O atom has moved 0.8 Å away from it. At a charge of +1, with one unpaired electron and 79% of the atoms' spin on two O, it has 1 O at 1.37 Å, and one O atom has moved 0.8 Å away from it. At a charge of +2, it has 1 O at 1.37 Å.", "These energies put the crystal 41 meV per atom above its competing phases of other formulas, so it is taken as level with them, which narrows the chemical potentials' range or fixes them. From its element at 0 K, whatever else that would form, it costs 1.10 eV less.", "At a charge of −2 the defect can capture a hole from the valence-band top, which frees 2.91 eV. The atoms then move, by 2.6 amu^½ Å in mass-weighted distance, and give 1.08 eV to phonons, so the emission peaks at 1.83 eV. Of that relaxation, 0.33 eV is the correction for the cell's size, mostly for the ions' polarisation beyond it. The motion and its forces are only those within the cell. By the forces that set off that motion, the phonons' mean energy is 58 meV, and so the Huang–Rhys factor is 18. That makes the band 0.59 eV wide at half its height in the cold, and 0.66 eV at 300 K. The two states' parabolas cross 0.78 eV up, which is the classical barrier to capture without light. Any error in HSE06's gap passes into these energies. This capture is at the level (−1/−2), 2.91 eV above the valence-band top and 1.97 eV below the conduction-band bottom. That isn't among the levels above, since the state at a charge of −1 misses being stable by 0.18 eV where it comes nearest. In that state, with one unpaired electron and 77% of the atoms' spin on two O, it has 3 O at 1.95 to 2.36 Å, 2 Zn at 2.09 Å and 2 Sc at 2.08 to 2.14 Å. Stiff modes rule the phonons' mean energy, so the Huang–Rhys factor is a lower bound. In our tests in GaN, this method's emission peaks were 0.15 to 0.9 eV too low.", "The energy at a charge of +2 turns on whether one of its orbitals shifts with a band edge from r²SCAN to HSE06, so neither that nor its levels are settled. Whether a charge more positive than +1 is stable isn't known, since that turns on an energy that this method can't give.", "These numbers aren't settled, and are only for information. With the Fermi level at the valence-band top, the formation energy came out at 1.66 eV at a charge of +2. Counted from the valence-band top, the runs put the level (+2/+1) at 0.17 eV.", "O₂ is taken as no richer than at 1000 K and 1 bar, and all else is at 0 K. With the Fermi level less than 0.32 eV below the conduction-band bottom its energy is below zero, so it would form until it had pushed the Fermi level back.", "Each charge's spin was chosen at a k-point that splits degenerate levels, and in PBEsol unless another came close there, so a higher one may be the true one. Only its likeliest places were calculated, so a lower one may have been missed. Only the nearest neighbours are listed, so longer bonds may be left out. HSE06 often makes so wide a gap too narrow, by a few tenths of an eV or, in the widest, by over 2 eV, so levels may lie further from one edge or both than is given, and one just inside the true gap may be missed. The edges' error also passes into the formation energies of charged states, and of those with a shallow or localised carrier."]}, "run_times": {"this_property": ["Our DFT code, r²SCAN single point (14 atoms, 4×4×4 k-mesh): 3 s on 4 vCPUs (AMD EPYC 9R45).", "Our DFT code, HSE06 single point (14 atoms, 3×3×3 k-mesh): 9 s on 16 vCPUs (AMD EPYC).", "Our DFT code, r²SCAN single point with band energies (14 atoms, 5×5×5 k-mesh, bands at 4 k-points): 6 s on 4 vCPUs (Intel Xeon Platinum 8375C).", "Our DFT code, r²SCAN DFPT Γ-point phonons, permittivity and Born charges with their ground state (14 atoms, 4×4×4 k-mesh, further k-points of its own for the field's response): 87 s on 4 vCPUs (Intel Xeon Platinum 8375C).", "pydefect, finite-size charge corrections, 19 runs: 2 to 3 s each on 4 vCPUs (AMD EPYC), summing to 44 s.", "Its runs, timed or not, include those on the perfect crystal, and any on an element, but not those behind its hull of competing phases."]}}